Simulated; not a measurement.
{"formula": "Pt4Cu3", "space_group": "R3", "property": "orbital make-up of the electronic states", "method": {"name": "r²SCAN, with Löwdin's projections of the states", "program": "our DFT code", "known_error": "In our tests on 61 crystals, our DFT code and VASP agreed within 0.05 eV on a centre and 1 point on a share nine times in ten, but another choice of orbitals often changes a share by 10 to 60% of itself, and typically moves a centre by 0.1 eV, or by 0.3 for an early metal's d and 0.7 for a metal's p."}, "notes": ["Our DFT code projects the states on free atoms' orbitals, made orthogonal by Löwdin's method, and our own script averages over energy, so counts and shares are approximate.", "A shell's centre is the mean energy of the middle 80% of its filled states, over all its element's atoms, and its marks are the means around their 10% and 90% points. Its count includes its share of the bonds, so a formally empty shell has one too.", "Energies are from the Fermi level, and states are counted down to −12 eV. A shell may have gaps between its marks, so its centre is a mean and needn't be a level. Weight in a distant band can pull a mark far out, and the centre too.", "Densities of states are of both spins, and are converged to about 5%, except beside narrow peaks and in dips. Those at the Fermi level are averaged over about 0.1 eV, so beside a steep edge they take in its tail.", "The rest of the states lies in shells that aren't named, such as most elements' outer s, or in no orbital, as between the atoms. Most metals' empty p shells aren't projected on, so their neighbours' counts and shares take in part of that weight.", "These states are calculated without spin–orbit coupling, which would split Pt 5d."], "structure": {"cell": {"a": 7.133, "c": 6.595}, "sites": [["Pt", "3a", 0, 0, 0], ["Pt", "9b", 0.0472, 0.8088, 0.6591], ["Cu", "9b", 0.1446, 0.4316, 0.9931]], "relaxed_in": "r²SCAN", "starting_structure": "a calculated one from the Alexandria database"}, "values": {"filled_shells": {"Pt 5d": {"electrons_per_atom": 9.1, "centre_eV": -3.4, "lower_mark_eV": -5.9, "upper_mark_eV": -0.7}, "Cu 3d": {"electrons_per_atom": 9.8, "centre_eV": -2.39, "lower_mark_eV": -4.2, "upper_mark_eV": -1.0}}, "states_at_the_fermi_level_per_eV_per_atom": 0.83, "mean_states_per_eV_per_atom_in_ranges_from_the_fermi_level": {"−1.5 to 0 eV": 1.4, "−0.3 to 0 eV": 0.9, "0 to 0.3 eV": 0.61, "0 to 1.5 eV": 0.38}, "shares_at_the_fermi_level_percent": {"Pt 5d": 78, "Cu 3d": 13, "the rest": 9}, "states_at_the_fermi_level_per_eV_per_atom_of_its_element": {"Pt 5d": 1.13, "Cu 3d": 0.24}}, "ground_state": {"method": "r²SCAN", "program": "our DFT code", "energy_above_hull_meV_per_atom": 38, "magnetic_order": "none"}, "notes_on_the_results": {"notes": ["Within 1.5 eV of the Fermi level the density of states, per eV and atom and averaged over about 0.1 eV, is highest (1.90) at −1.00 eV. Within 1.5 eV of the Fermi level it is lowest (0.28) at +1.25 eV."]}, "run_times": {"this_property": ["Our DFT code, r²SCAN single point with density of states (7 atoms, 8×8×8 k-mesh, 15×15×15 k-mesh for the density of states): 39 s on 16 vCPUs (AMD EPYC)."]}}